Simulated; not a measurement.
{"title": "Cl₂ breaking its Cl–Cl bond, on bare Pt(111)", "sort": "an etchant's dissociation", "process": "chemical etching, by neutral molecules or atoms in a vacuum, with no ions, light or solvent", "equation": "the surface + Cl₂(g) → Cl (on 1 Pt) + Cl (on 3 Pt)", "notation": "A star marks an atom that is bound to the rest of the solid, a dot a dangling bond, and (g) one molecule or atom in the gas.", "surface": "bare Pt(111).", "molecules": ["Cl₂, chlorine"], "series": [{"series": "A molecule breaks one of its bonds on a bare surface (the surface: bare Pt(111))", "what_changes": "the etchant", "here": "Cl₂"}, {"series": "A molecule breaks one of its bonds on a bare surface (the etchant: Cl₂)", "what_changes": "the surface and its site", "here": "bare Pt(111)"}], "method": {"slab": "The slab was cut from the bulk crystal, with 4 atomic layers. The lowest 2 are held at the bulk's places. For this record DFT relaxed all but the 32 held atoms of the slab's 64 (Pt₆₄), in a periodic cell of 11.10 by 11.10 Å at 120° (1.07 nm²) that is 25 Å high.", "dft": "Plane-wave PAW DFT, with a cutoff of 570 eV (around which the plane waves fade out), a 3×3 mesh of k-points centred on Γ, Gaussian smearing of 0.2 eV and a dipole correction. Each gas is one molecule in a box, at the same cutoff. Structures were converged on r²SCAN+rVV10's own forces, to 0.03 eV/Å unless a doubt says otherwise, by our optimiser, in which a learned potential only chooses the next point. Each energy is then a single point with a search for lower electronic states, magnetic ones included. The values in rev-vdW-DF2 and RPBE are such single points on r²SCAN+rVV10's structures, and not those methods' own minima or saddles. RPBE has no dispersion term, so can put a state that dispersion binds, as it does a large adsorbed molecule, far too high.", "search": "Paths were searched with the potential PET-MAD (PET-MAD-S 1.6, learned from r²SCAN without spin), with D3(BJ) added. From 2 choices of reacting atoms it relaxed 80 poses with the bonds half made, tried to climb from 16 of them to saddles, and drove the bonds from 10 other starts, and found 10 paths, repeats included. The choices were of these sorts: with only Cl drawn to Pt; with Cl drawn to Pt and Cl to Pt. One of the lowest paths was then tried in DFT. A lower path, or another reaction altogether, may exist. Any barrier between the gas and the path's start wasn't searched for in DFT. Beside those counts, a second search from 38 new starts, with another learned potential, offered DFT no further path. The lowest product was sought from poses of the whole gas, and then by 416 relaxations in another learned potential, with the fragments set down at random sites or as in like cases' products. DFT relaxed 4 of the forms that those searches gave. The times that are listed leave out those searches' runs on the potentials.", "zero_point_terms": "They are harmonic, from the vibrations of 3 atoms at and around the reacting bonds, with all the others held."}, "known_errors": ["This sort of step hasn't been checked against measurements. Where 17 saddles from the same search were set against experiments, mostly for small molecules on silicon and metals, r²SCAN+rVV10's energy from the gas was off by 0.38 eV on average (70% of their mean size), and too low in 16. In a related check of 14 measured bonds of H, O, Cl and I atoms to metals, r²SCAN+rVV10 overbound by a mean 12% (28% in the four with a halogen), where RPBE erred by 5%.", "In a random 44 steps with a whole barrier, a harder search from another seed moved that by a mean 0.04 eV (3%), and lowered no highest saddle by over 0.05 eV, but in two it found only a barrier 0.3 or 0.5 eV (5 or 48%) higher. Of eight with a partial or stray path, it lowered one by 1.05 eV (75% of those barriers' mean). Of 11 with no barrier, it gave a saddle in one. ", "Energies are electronic ones, extrapolated to no smearing, with no zero-point, thermal or entropy terms and no spin–orbit coupling. They hold for this slab and coverage, and the slab's size wasn't varied for this case."], "doubts": ["Some of these results are doubtful; see the notes after them."], "reacting_bonds": {"mechanism_searched": "One Cl–Cl bond parts. The halves were drawn towards open atoms of the surface, but are free to end anywhere, or to part further.", "site_and_mechanism": "with only Cl drawn to Pt", "bonds_to_break": ["Cl65–Cl66"], "pairs_that_the_search_drew_together": ["Pt49–Cl65"]}, "outcome": "No barrier was found along this path. DFT followed it downhill to the reacted state. It starts 0.22 eV below the reactants apart, with the gas's nearest atom 3.9 Å from one of the surface's. The lowest product found is 2 Cl (each on 3 Pt).", "values": [{"quantity": "barrier from the path's start to its end", "definition": "No saddle was found, in r²SCAN+rVV10. The other methods didn't test that.", "eV": {"r²SCAN+rVV10": 0.0}}, {"quantity": "reaction energy", "definition": "The energy of the path's end less that of the reactants apart. It's negative where the step releases energy. The product is the minimum in which this path ends, and may not be the lowest.", "eV": {"r²SCAN+rVV10": -3.09, "rev-vdW-DF2": -2.54, "RPBE": -1.55}, "agreement": "The slab's 2 methods with dispersion agree on the sign, and span 0.55 eV, or 18% of r²SCAN+rVV10's value. RPBE, without dispersion, has the same sign as r²SCAN+rVV10.", "zero_point_term_to_add_eV": {"r²SCAN+rVV10": 0.02}}, {"quantity": "reaction energy to the lowest product found", "definition": "The energy of the same bond's splitting, to the lowest product of a separate search over sites and conformers, which a learned potential proposed and DFT relaxed. No path to that product was calculated. This case's series take this value. In it Cl65 is bonded to Pt50, Pt54 and Pt49; Cl66 is bonded to Pt57, Pt56 and Pt53. r²SCAN+rVV10 chose that product, and in RPBE the record's other one is lower.", "eV": {"r²SCAN+rVV10": -3.28, "rev-vdW-DF2": -2.64, "RPBE": -1.5}, "agreement": "The slab's 2 methods with dispersion agree on the sign, and span 0.64 eV, or 20% of r²SCAN+rVV10's value. RPBE, without dispersion, has the same sign as r²SCAN+rVV10."}], "states": {"about": "All of these are r²SCAN+rVV10's, unless a key names another method. An atom's number is its place in the cell, and a bonded neighbour is any atom within about 1.3 times the sum of the covalent radii, which at a saddle can be a mere contact. Energies count from the surface before the step, with any arriving gas far away. Where a molecule has no bound empty level, its LUMO is a state of its box. A d band's centre is taken from 10 eV below the Fermi level to 5 eV above. The dipole is the whole cell's, and is positive where its positive end is on top.", "in_order": [{"state": "the surface before the step", "is": "a minimum", "bonded_neighbours_Å": {"Pt49": "9 Pt at 2.78 to 2.79"}, "bader_charges_e": {"Pt49": -0.05}, "work_function_eV": 5.82, "d_band_centres_from_the_fermi_level_eV": {"Pt49": -2.43}, "dipole_e_Å": 0.0}, {"state": "the arriving gas", "is": "a molecule of Cl₂", "lengths_Å": {"Cl65–Cl66": 1.99}, "bonded_neighbours_Å": {"Cl65": "Cl66 1.99", "Cl66": "Cl65 1.99"}, "bader_charges_e": {"Cl65": 0.0, "Cl66": 0.0}, "homo_lumo_gap_eV": {"r²SCAN+rVV10": 3.47}}, {"state": "the path's start", "is": "no minimum, but the point from which DFT's free relaxation began, as the potential's search placed it", "energy_eV": -0.22, "lengths_Å": {"Cl65–Cl66": 2.01, "Pt49–Cl65": 3.89}}, {"state": "the path's end", "is": "a minimum", "energy_eV": -3.09, "lengths_Å": {"Cl65–Cl66": 3.57, "Pt49–Cl65": 2.47}, "bonded_neighbours_Å": {"Pt49": "Cl65 2.47, 9 Pt at 2.68 to 3.01", "Cl65": "Pt54 2.43, Pt50 2.46, Pt49 2.47", "Cl66": "Pt61 2.29"}, "bader_charges_e": {"Pt49": 0.06, "Cl65": -0.29, "Cl66": -0.38, "sum over the atoms from the gas": -0.67}, "work_function_eV": 5.95, "dipole_e_Å": -0.08, "other_bonds_since_the_reactants": "Pt50–Cl65, Pt54–Cl65 and Pt61–Cl66 formed"}]}, "structures": {"about": "Positions in Å of the reacting groups and the atoms that hold them, with the vacuum along +z. The minima and saddles are r²SCAN+rVV10's. The slab is periodic in its plane, so two bonded atoms may be printed a cell apart.", "the path's start": "Pt49 0.00 6.40 12.81; Pt50 -1.39 8.80 12.80; Pt54 1.38 8.80 12.80; Pt61 -2.78 6.40 12.79; Cl65 0.63 7.15 16.57; Cl66 0.43 6.86 18.55", "the path's end": "Pt49 0.02 6.28 12.79; Pt50 -1.49 8.89 12.79; Pt54 1.50 8.88 12.79; Pt61 -2.82 6.38 12.84; Cl65 0.03 8.03 14.53; Cl66 -3.02 6.26 15.11"}, "notes_on_the_results": {"doubts": ["The program warned of the electronic state or energy of the lowest product (unconfirmed nonmagnetic state).", "The program warned of the electronic state or energy of the surface before the step (unconfirmed nonmagnetic state).", "The program warned of the electronic state or energy of the path's start (unconfirmed nonmagnetic state).", "The program warned of the electronic state or energy of the path's end (unconfirmed nonmagnetic state)."]}, "run_times": ["search for the step's paths with the learned potential PET-MAD and D3(BJ) (66 atoms): 649 s on 16 vCPUs (AMD EPYC).", "starts for a second search with the learned potential PET-MAD and D3(BJ) (66 atoms): 204 s on 8 vCPUs (AMD EPYC).", "searches for saddles and their ends with a learned potential, and not DFT (66 atoms): 21 s on one shared H100.", "r²SCAN+rVV10 relaxation, with the learned potential PET-MAD choosing the steps, 5 runs (64 to 66 atoms): 160 to 274 s each on 16 vCPUs (AMD EPYC 9755, Intel Xeon, Intel Xeon 6975P-C).", "r²SCAN+rVV10 single point, with a search for lower electronic states, 7 runs (64 to 66 atoms): 1,805 to 3,498 s each on 16 vCPUs (AMD EPYC, AMD EPYC 9755, Intel Xeon).", "r²SCAN+rVV10 relaxation of a molecule in the DFT code, with the learned potential PET-MAD choosing the steps (2 atoms): 18 s on 8 vCPUs (AMD EPYC).", "r²SCAN+rVV10 single point of a molecule in the DFT code, with a search for lower electronic states (2 atoms): 18 s on 8 vCPUs (AMD EPYC).", "r²SCAN+rVV10 search for saddles and their ends in the DFT code, with the learned potential PET-MAD choosing the steps (66 atoms): 1,333 s on 16 vCPUs (Intel Xeon 6975P-C).", "rev-vdW-DF2 single point, with a search for lower electronic states, 3 runs (64 to 66 atoms): 478 to 917 s each on 16 vCPUs (AMD EPYC, Intel Xeon Platinum 8488C).", "RPBE single point, with a search for lower electronic states, 3 runs (64 to 66 atoms): 489 to 724 s each on 16 vCPUs (AMD EPYC, AMD EPYC 9755, Intel Xeon).", "rev-vdW-DF2 single point of a molecule in the DFT code, with a search for lower electronic states (2 atoms): 14 s on 8 vCPUs (AMD EPYC).", "RPBE single point of a molecule in the DFT code, with a search for lower electronic states (2 atoms): 6 s on 8 vCPUs (AMD EPYC).", "r²SCAN+rVV10 force constants by finite differences in the DFT code, 2 runs (64 to 66 atoms): 307 to 1,239 s each on 16 vCPUs (Intel Xeon, Intel Xeon Platinum 8488C).", "r²SCAN+rVV10 force constants by finite differences in the DFT code (2 atoms): 26 s on 8 vCPUs (AMD EPYC)."]}